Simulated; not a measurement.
{"material": "amorphous SiO₂/largely crystalline HfO₂ with an oxide layer of 75% Sc and 25% Ag", "family": "dipole layers between amorphous silica and largely crystalline hafnia", "design": {"dopant": "Sc", "codopant": "Ag", "share": 25}, "added_cations_1e14_per_cm2": {"Ag": 1.81, "Sc": 5.44}, "method": "Learned potentials made this structure. NEP89 quenched the two films, and PET-MAD relaxed them, and then, with every mass set to 25 u, melted the middle of the stack at 5000 K, held it at 3200 K for 4.5 ps, cooled it to 1400 K in 9 ps and then to 100 K, and relaxed it. r²SCAN at 500 eV (PAW, Γ point, dipole correction) then relaxed it for up to 12 steps, towards 0.12 eV/Å. Atoms tagged 0 stayed where the potentials put them, and those tagged 2 moved as one body. The undoped stacks' and crystalline oxides' values were calculated beforehand in the DFT code, with the same PAW files. A threshold shift is the vacuum step of a blank, which is the same stack with a layer of HfO₂, less this stack's.", "check_against_measurements": "This method missed its check: for six elements, differences between mean shifts were 0.32 V off, where 0.25 was allowed and predicting no change gives 0.44. That supports a large change's direction, and not its size. The other quantities are unchecked. No measured shift was compared for Ag. Measured with Sc alone, in other stacks: −0.05 V for a whole film of its oxide, with fixed charge taken out (Adachi et al., ECS Transactions 11(4), 157, 2007).", "limits": "There is no silicon channel, gate metal or fixed charge, and the layer was put at the interface by hand. The potentials have no explicit long-range electrostatics. PET-MAD's energies favour large dipoles more than r²SCAN's do, so it probably exaggerates differences between layers. The slab's free faces can set its gap. The melt's height is fixed by an assumed volume for each oxide, which the added thickness mostly repeats.", "note": "This is one small glass. Its step scatters from glass to glass by 0.6 to 1.2 V, depending on the layer, so only the mean of many is a prediction. A state's shares are as the DFT code divides it among the atoms, and another division would give other shares.", "zero_of_the_shifts": "The blank only adds HfO₂ to HfO₂, which should shift nothing, yet its vacuum step lies 0.26 ± 0.05 V from that of the stack with no layer, for an unknown cause. So the zero of these shifts is unsure by about that much, and those from the blank were mostly more negative than the measured ones.", "threshold_shift_of_all_cells_V": {"mean": -0.388, "standard_error": 0.074, "cells": 125, "mean_from_the_stack_with_no_layer": -0.122}, "r2SCAN": {"vacuum_step_hafnia_less_silica_eV": -1.953, "slab_gap_eV": 2.769, "highest_filled_state_shares": {"Si": 0.01, "O": 0.33, "Hf": 0.02, "Sc": 0.0, "Ag": 0.63}, "lowest_empty_state_shares": {"Si": 0.0, "O": 0.42, "Hf": 0.58, "Sc": 0.0, "Ag": 0.0}, "threshold_shift_V": 0.413, "largest_force_left_eV_per_angstrom": 0.075, "dopants": {"Ag": {"effective_coordination_number": 3.57, "oxygen_bond_angstrom": 2.315, "share_of_its_oxygens_on_Si": 0.62, "share_of_its_oxygens_on_Hf": 0.5}, "Sc": {"effective_coordination_number": 4.45, "oxygen_bond_angstrom": 2.032, "share_of_its_oxygens_on_Si": 0.38, "share_of_its_oxygens_on_Hf": 0.62}}, "Si_O_Si_bridges": 42, "oxygens_on_one_Si": 12, "O_O_bonds": 0}, "structure_from_the_learned_potentials": {"cell_angstrom": [10.5, 10.5, 29.0], "elements": "Si O Si O O O O Si Si Si O Si Si O O O O O Si O O O Si Si O O Si O O Si Si O Si O O O O O Si O O Si O O O O O Si Si O O O O Si Si O O O O O O Si Si O O O O Si O Si O O O Hf Hf O Hf Hf O Hf Hf O O O O O O O O O Hf Hf Hf O O O O O O O Hf Hf Hf Hf O O O O Hf O O O Hf O O Hf O O O O O Hf O O O O O Hf O O O O Hf O Hf Hf Hf Hf O O O O O Hf O O O O Sc O O Ag O Sc Ag Sc O O O Sc Sc Sc", "tags": "111110010000110110011101010101100001001110000101001011000001110010111011222111211211211111222111121211121212111112122212112122121112111112111221111111111111111111", "positions_angstrom": [[6.777, 5.812, 9.852], [1.383, 7.848, 13.046], [0.46, 3.518, 10.373], [5.581, 3.755, 12.086], [7.19, 0.2, 9.87], [4.228, 0.771, 6.102], [3.615, 0.023, 8.456], [0.381, 6.498, 10.227], [8.544, 1.323, 6.218], [1.654, 8.799, 6.722], [7.317, 7.693, 6.199], [6.32, 3.353, 6.254], [8.228, 3.46, 10.702], [7.024, 2.638, 10.074], [10.498, 6.438, 8.643], [8.047, 5.026, 10.507], [9.506, 3.072, 9.831], [3.289, 8.769, 6.553], [4.272, 9.977, 7.071], [6.727, 6.921, 11.016], [1.572, 2.59, 14.725], [6.961, 9.263, 15.454], [1.027, 1.058, 5.933], [5.741, 3.096, 9.234], [3.034, 5.487, 8.119], [4.426, 2.564, 10.044], [7.544, 6.204, 6.842], [9.873, 7.503, 10.952], [8.376, 9.32, 8.082], [4.1, 3.497, 11.369], [6.62, 2.677, 12.826], [3.107, 3.1, 7.228], [0.102, 6.146, 7.063], [7.594, 2.522, 5.669], [7.888, 10.376, 5.802], [6.365, 1.199, 12.312], [9.104, 5.886, 6.534], [1.35, 9.315, 8.264], [2.739, 3.461, 13.998], [9.741, 0.257, 10.111], [1.957, 6.869, 10.216], [2.081, 4.222, 7.763], [1.308, 1.248, 7.539], [0.946, 4.78, 6.756], [2.177, 1.953, 5.155], [0.325, 5.008, 10.977], [8.712, 1.345, 7.862], [6.377, 10.473, 11.259], [7.343, 9.203, 6.802], [6.665, 4.953, 6.261], [9.329, 8.554, 13.726], [1.139, 9.95, 5.675], [4.897, 9.956, 10.981], [3.268, 6.05, 9.679], [8.544, 0.18, 8.986], [5.803, 9.532, 7.194], [6.145, 2.661, 7.732], [0.892, 7.412, 6.414], [7.179, 6.339, 8.42], [8.157, 3.108, 12.315], [1.475, 3.559, 9.132], [0.473, 0.674, 11.102], [2.012, 0.276, 8.65], [4.918, 3.121, 5.417], [3.25, 2.806, 12.564], [10.025, 1.533, 5.573], [1.804, 0.533, 10.208], [0.421, 9.009, 13.513], [5.652, 4.704, 9.438], [3.613, 2.255, 5.928], [4.47, 7.076, 9.773], [7.086, 9.222, 12.032], [2.037, 9.753, 21.996], [9.043, 8.082, 23.126], [0.304, 5.645, 21.518], [0.45, 6.302, 19.56], [9.023, 2.736, 20.921], [3.678, 5.964, 17.542], [9.052, 4.656, 22.024], [2.521, 9.248, 16.168], [5.639, 8.3, 19.524], [7.294, 6.837, 23.254], [3.497, 8.877, 14.571], [7.497, 1.057, 20.706], [5.541, 1.69, 22.701], [10.481, 8.946, 19.366], [2.115, 0.526, 17.038], [3.68, 6.478, 19.552], [8.62, 10.442, 17.572], [7.598, 3.84, 16.657], [3.784, 0.354, 22.533], [7.285, 0.354, 22.545], [5.54, 8.09, 23.12], [3.399, 9.204, 19.558], [3.845, 3.79, 20.474], [8.745, 7.818, 17.138], [2.112, 2.073, 18.987], [3.795, 9.276, 23.836], [6.414, 2.876, 14.381], [9.044, 1.686, 22.717], [8.996, 10.481, 19.551], [5.636, 3.087, 16.286], [3.68, 0.562, 18.607], [3.804, 5.648, 21.517], [4.342, 9.88, 16.882], [2.042, 1.69, 22.699], [9.115, 5.465, 18.027], [2.032, 7.183, 21.32], [8.938, 9.359, 15.72], [3.922, 1.289, 20.693], [9.113, 0.866, 15.333], [5.606, 10.296, 19.05], [2.126, 2.736, 20.827], [5.554, 4.662, 22.014], [2.445, 5.0, 13.735], [0.282, 0.352, 22.544], [5.534, 7.182, 21.314], [3.793, 6.835, 23.257], [5.658, 7.549, 17.696], [0.289, 9.272, 23.845], [6.688, 1.501, 16.828], [8.727, 2.068, 16.907], [7.283, 9.275, 23.845], [0.435, 10.327, 12.485], [2.053, 4.66, 22.015], [0.294, 6.831, 23.263], [7.251, 3.672, 20.511], [7.308, 5.646, 21.516], [0.302, 3.753, 20.343], [7.229, 6.332, 19.529], [8.985, 2.061, 18.951], [5.542, 9.755, 21.984], [7.209, 5.816, 17.208], [7.677, 8.87, 19.59], [2.191, 2.568, 16.746], [9.076, 7.314, 19.076], [5.52, 2.816, 21.036], [2.039, 8.085, 23.125], [5.355, 4.821, 17.418], [2.197, 7.688, 17.508], [0.022, 1.029, 20.692], [9.046, 7.179, 21.318], [9.037, 9.749, 21.999], [1.836, 8.017, 19.461], [0.131, 2.959, 17.0], [4.235, 2.212, 17.544], [0.609, 2.295, 11.488], [0.667, 9.378, 15.124], [8.337, 7.759, 12.066], [3.406, 4.853, 10.835], [6.834, 6.454, 15.396], [10.008, 2.242, 13.808], [3.794, 3.298, 15.283], [5.392, 7.911, 15.14], [5.73, 5.218, 13.924], [0.266, 4.464, 18.322], [3.847, 6.611, 15.691], [2.214, 4.577, 17.53], [4.85, 7.224, 13.178], [6.328, 10.136, 17.171], [5.092, 8.07, 11.366], [2.942, 6.899, 13.804]]}, "structure_after_r2SCAN": {"cell_angstrom": [10.5, 10.5, 29.0], "elements": "Si O Si O O O O Si Si Si O Si Si O O O O O Si O O O Si Si O O Si O O Si Si O Si O O O O O Si O O Si O O O O O Si Si O O O O Si Si O O O O O O Si Si O O O O Si O Si O O O Hf Hf O Hf Hf O Hf Hf O O O O O O O O O Hf Hf Hf O O O O O O O Hf Hf Hf Hf O O O O Hf O O O Hf O O Hf O O O O O Hf O O O O O Hf O O O O Hf O Hf Hf Hf Hf O O O O O Hf O O O O Sc O O Ag O Sc Ag Sc O O O Sc Sc Sc", "tags": "111110010000110110011101010101100001001110000101001011000001110010111011222111211211211111222111121211121212111112122212112122121112111112111221111111111111111111", "positions_angstrom": [[6.752, 5.84, 9.848], [1.111, 7.972, 13.153], [0.423, 3.589, 10.336], [5.566, 3.854, 12.047], [7.209, 0.253, 9.886], [4.228, 0.771, 6.102], [3.615, 0.023, 8.456], [0.342, 6.555, 10.228], [8.544, 1.323, 6.218], [1.654, 8.799, 6.722], [7.317, 7.693, 6.199], [6.32, 3.353, 6.254], [8.199, 3.518, 10.694], [6.996, 2.688, 10.078], [10.498, 6.438, 8.643], [8.016, 5.088, 10.536], [9.466, 3.154, 9.794], [3.289, 8.769, 6.553], [4.272, 9.977, 7.071], [6.622, 6.947, 11.007], [1.511, 2.896, 14.621], [6.738, 9.725, 15.287], [1.027, 1.058, 5.933], [5.723, 3.134, 9.217], [3.034, 5.487, 8.119], [4.397, 2.631, 10.026], [7.544, 6.204, 6.842], [9.792, 7.535, 10.945], [8.376, 9.32, 8.082], [4.086, 3.608, 11.315], [6.59, 2.788, 12.834], [3.107, 3.1, 7.228], [0.102, 6.146, 7.063], [7.594, 2.522, 5.669], [7.888, 10.376, 5.802], [6.385, 1.28, 12.36], [9.104, 5.886, 6.534], [1.35, 9.315, 8.264], [2.674, 3.747, 13.868], [9.755, 0.289, 10.076], [1.919, 6.943, 10.224], [2.081, 4.222, 7.763], [1.308, 1.248, 7.539], [0.946, 4.78, 6.756], [2.177, 1.953, 5.155], [0.301, 5.064, 10.967], [8.712, 1.345, 7.862], [6.353, 10.593, 11.26], [7.343, 9.203, 6.802], [6.665, 4.953, 6.261], [9.129, 8.837, 13.66], [1.139, 9.95, 5.675], [4.858, 10.164, 10.94], [3.233, 6.146, 9.632], [8.544, 0.18, 8.986], [5.803, 9.532, 7.194], [6.145, 2.661, 7.732], [0.892, 7.412, 6.414], [7.179, 6.339, 8.42], [8.125, 3.199, 12.309], [1.466, 3.581, 9.126], [0.466, 0.761, 11.058], [2.012, 0.276, 8.65], [4.918, 3.121, 5.417], [3.212, 2.972, 12.518], [10.025, 1.533, 5.573], [1.811, 0.564, 10.202], [0.233, 9.224, 13.511], [5.637, 4.742, 9.407], [3.613, 2.255, 5.928], [4.404, 7.209, 9.618], [6.976, 9.259, 11.971], [1.871, 10.286, 21.816], [8.877, 8.615, 22.946], [0.138, 6.178, 21.338], [0.298, 6.811, 19.376], [8.856, 3.256, 20.727], [3.586, 6.441, 17.362], [8.886, 5.189, 21.843], [2.35, 9.755, 16.013], [5.487, 8.758, 19.319], [7.128, 7.37, 23.074], [3.317, 9.196, 14.473], [7.332, 1.582, 20.522], [5.375, 2.223, 22.52], [10.323, 9.438, 19.157], [1.922, 1.027, 16.936], [3.543, 7.008, 19.381], [8.5, 10.899, 17.396], [7.504, 4.339, 16.427], [3.618, 0.887, 22.353], [7.119, 0.887, 22.364], [5.374, 8.623, 22.939], [3.189, 9.726, 19.406], [3.678, 4.324, 20.303], [8.455, 8.243, 16.968], [1.932, 2.615, 18.833], [3.63, 9.809, 23.656], [6.33, 3.066, 14.363], [8.878, 2.219, 22.536], [8.835, 10.991, 19.364], [5.515, 3.558, 16.194], [3.495, 1.062, 18.466], [3.638, 6.182, 21.336], [4.14, 10.458, 16.703], [1.876, 2.223, 22.518], [8.954, 5.953, 17.902], [1.866, 7.716, 21.139], [8.705, 9.81, 15.566], [3.756, 1.819, 20.521], [8.862, 1.304, 15.151], [5.424, 10.74, 18.872], [1.958, 3.273, 20.665], [5.388, 5.195, 21.833], [2.321, 5.247, 13.506], [0.117, 0.885, 22.363], [5.368, 7.715, 21.134], [3.627, 7.368, 23.077], [5.459, 8.037, 17.471], [0.123, 9.805, 23.664], [6.558, 2.029, 16.885], [8.586, 2.551, 16.721], [7.117, 9.808, 23.664], [0.39, 10.474, 12.458], [1.887, 5.193, 21.834], [0.128, 7.364, 23.083], [7.087, 4.204, 20.338], [7.142, 6.179, 21.336], [0.135, 4.279, 20.178], [7.041, 6.87, 19.352], [8.839, 2.566, 18.766], [5.376, 10.288, 21.804], [7.104, 6.314, 16.971], [7.521, 9.384, 19.412], [2.055, 3.061, 16.634], [8.899, 7.82, 18.906], [5.358, 3.349, 20.854], [1.874, 8.618, 22.944], [5.277, 5.31, 17.302], [2.128, 8.173, 17.301], [-0.141, 1.546, 20.514], [8.88, 7.712, 21.138], [8.871, 10.282, 21.818], [1.68, 8.499, 19.254], [-0.014, 3.475, 16.821], [4.087, 2.729, 17.46], [0.592, 2.371, 11.431], [0.441, 9.751, 15.072], [8.242, 7.795, 12.061], [3.433, 4.977, 10.789], [6.702, 6.863, 15.118], [10.01, 2.564, 13.713], [3.707, 3.722, 15.164], [5.232, 8.317, 14.873], [5.832, 5.566, 13.56], [0.128, 4.97, 18.145], [3.798, 6.888, 15.476], [2.086, 5.091, 17.384], [4.649, 7.547, 12.991], [6.108, 10.642, 16.985], [5.033, 8.242, 11.175], [2.798, 7.138, 13.693]]}, "run_times": ["melt and quench of 2 cells with the learned potential PET-MAD, 64 runs (162 atoms): 1,986 to 4,595 s each on 4 vCPUs (AMD EPYC, Intel Xeon).", "r²SCAN relaxation, 125 runs (162 atoms): 136 to 668 s each on 16 vCPUs (AMD EPYC, Intel Xeon).", "HSE06 single point, 4 runs (162 atoms): 524 to 683 s each on 16 vCPUs (AMD EPYC)."]}